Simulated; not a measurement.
{"formula": "Rb2Te3", "space_group": "Pnma", "property": "point defect", "of": {"defect": "interstitial H"}, "method": {"name": "HSE06 supercell at one k-point, with the atoms held where r²SCAN+rVV10 left them after a search in PBEsol, and corrected for its size", "program": "VASP 6.6.1, with our DFT code for the band gap and the permittivities, and pydefect 0.10.1 for the correction", "known_error": "This sort of defect wasn't checked systematically, but donors' levels deeper than 0.1 eV were 0.3 eV from measured ones on average, and anion vacancies' 0.5 eV; it binds localised holes less deeply than our study in r²SCAN, by up to 2 eV in the widest gaps."}, "notes": ["Charges from +1 to −1 were calculated, in a supercell of 60 atoms whose images lie 10.6 Å apart. There, at one mean-value k-point, away from Γ, VASP relaxed twelve defect structures with PBEsol, and then, with r²SCAN+rVV10, the best at each charge that the defect held. A relaxation stops, often at its first step in the second functional, once it is predicted to gain under 4 meV more in the first or 8 meV in the second, and that gain is counted. One that runs out of steps may have up to 50 meV left. The size correction (after Kumagai and Oba) uses a static permittivity of 5.3 to 17.6 by axis.", "Only its likeliest places were calculated, so a lower one may have been missed. Only the nearest neighbours are listed, so longer bonds may be left out.", "The remaining notes are on the crystal's structure and ground state.", "Without spin–orbit coupling, a narrow gap in r²SCAN+rVV10 of a compound of Sb, Te, Hg or Tl can be too wide as well as too narrow."], "structure": {"cell": {"a": 16.203, "b": 10.618, "c": 4.646}, "sites": [["Rb", "8d", 0.1234, 0.0314, 0.2188], ["Te", "4c", 0.0139, 0.25, 0.7024], ["Te", "4c", 0.2413, 0.25, 0.7822], ["Te", "4c", 0.376, 0.25, 0.1744]], "relaxed_in": "r²SCAN+rVV10", "starting_structure": "a measured one from the Crystallography Open Database"}, "values": {"host_band_gap_eV": 1.39, "stable_charges": [1, -1], "further_charges_may_be_stable": true, "transition_levels": [{"charges": "+1/-1", "above_valence_band_eV": 0.59, "below_conduction_band_eV": 0.79}]}, "ground_state": {"method": "r²SCAN+rVV10", "program": "our DFT code", "energy_above_hull_meV_per_atom": 0, "magnetic_order": "none"}, "notes_on_the_results": {"notes": ["VASP then ran HSE06 on five of the defect's structures and on the perfect cell, with the atoms held. Those are the states that were stable in r²SCAN or might become so, and the hybrid hasn't tested any other charge. The valence-band top is the perfect cell's highest level, moved by r²SCAN's step from its k-point to the true top, and the gap of 1.4 eV is HSE06's by our DFT code. These values leave out spin–orbit coupling, which hardly changes the ground state's gap.", "As the Fermi level rises through the gap, the defect's charge goes from +1 to −1. (+1/−1) lies 0.59 eV above the valence-band top and 0.79 eV below the conduction-band bottom. It takes more than one electron at once, but there the charge 0 lies 0.06 eV higher, so near that a negative U isn't shown.", "Counting from the valence-band top, the study from r²SCAN+rVV10's energies, in the same gap, has (+1/0) at 0.56 eV; (0/−1) at 0.56 eV. That study's energy at a charge of 0 isn't plain r²SCAN's, whose self-interaction tends to spread a carrier. The trapped hole's energy is taken from its orbital, as calculated in the same structure without that carrier.", "At a charge of +1, it has 1 Te at 1.69 Å. At a charge of −1, it has 1 Te at 1.68 Å, and one Te atom has moved 1.5 Å away from it.", "With self-interaction taken out, the study in r²SCAN traps a hole 0.56 eV from the valence-band top, at a charge of 0. Methods can differ by half an eV or more on such a carrier, even on one structure.", "In r²SCAN+rVV10 the lowest state at a charge of −1 came from the proton's own structure, and lies 0.20 eV below the best from the other starting structures. From +1 to that state the H stays bonded to Te, and the highest filled orbital then has its largest share, 21%, on one Te."]}, "run_times": {"this_property": ["Our DFT code, r²SCAN single point, 2 runs (20 atoms): 14 s (16 k-points) and 23 s (48 k-points) on 4 vCPUs.", "Our DFT code, r²SCAN single point with band energies, 4 runs (20 atoms, 36 k-points): from 42 s (bands at 4 k-points) to 93 s (bands at 19 k-points) on 4 vCPUs, summing to 5.1 min.", "Our DFT code, HSE06 single point with band energies (20 atoms, 10 k-points, bands at 4 k-points): 2.5 min on 32 vCPUs (Intel Xeon).", "Our DFT code, r²SCAN single point with band energies (20 atoms, 30 k-points, bands at 4 k-points): 60 s on 4 vCPUs (Intel Xeon).", "Our DFT code, r²SCAN DFPT Γ-point phonons, permittivity and Born charges with their ground state (20 atoms, 36 k-points, 108-point k-mesh for the density and further k-points of its own for the field's response): 11 min on 16 vCPUs (Intel Xeon).", "pydefect, finite-size charge corrections, 28 runs: 2 to 7 s each on 4 vCPUs (AMD EPYC), summing to 1.7 min.", "Its runs, timed or not, include those on the perfect crystal, and the semilocal search for the defect's structures."]}}